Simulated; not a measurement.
{"formula": "Ba2Au6InGa", "space_group": "C2/m", "property": "optical response and colour of a metal", "method": {"name": "r²SCAN", "program": "dft", "known_error": "In our tests on 21 metals, its reflectance near 633 nm missed the measured one by 4 percentage points in the median, but by 19 to 28 in copper, TiN and AuAl₂, and in an earlier test by 38 in VN."}, "notes": ["The spectrum is that of independent particles, without local fields or spin–orbit coupling. The free electrons' damping isn't calculated, but taken as 0.1 eV. The transitions between bands are smeared by 0.1 eV, and their lifetimes, which would smooth peaks and dips, are left out.", "A reflectance is a flat surface's at normal incidence, and the colour is that of its mirror reflection in daylight. They and ε are means over polarisations. The film is free-standing and has that mean ε, and the sunlight is AM1.5G. The sphere is far smaller than the wavelength, and a value for a range is a mean over photon energy.", "r²SCAN puts the filled d bands of Au too high, so any transitions from them begin too low, in a true metal by some tenths of an eV.", "The lowest plasmon is taken as the first energy at which ε₁ rises through zero with an ε₂ under 2, or under 5 if that zero is sharp."], "values": {"unscreened_plasma_energy_of_free_electrons_eV": 3.43, "least_unscreened_plasma_energy_over_polarisations_eV": 2.82, "polarisation_of_plasmon_and_onset": "in the direction in which the crystal conducts best", "lowest_plasmon_eV": null, "interband_onset_eV": null, "reflectance_percent": {"450 nm": 56, "550 nm": 61, "633 nm": 64, "650 nm": 63}, "permittivity_at_633_nm": {"ε1": -8.3, "ε2": 16}, "interband_ε2": {"0.5 eV": 77, "0.75 eV": 47, "1 eV": 47, "1.25 eV": 26, "1.5 eV": 20, "2 eV": 15, "3 eV": 6.1, "5 eV": 4.5}, "plasmonic_quality_−ε1/ε2_at_633_nm": 0.51, "colour_CIELAB": {"L*": 82, "a*": 0, "b*": 5, "C*": 5}, "sunlight_absorbed_by_an_opaque_piece_percent": 36, "daylight_through_a_10_nm_film_percent": 32, "width_of_hyperbolic_range_eV": 0.0, "absorption_of_a_small_sphere_in_water_um2_per_um3": {"400 to 700 nm": 28, "700 to 1350 nm": 5.2}, "mean_interband_ε2_from_800_to_2500_nm": 41}, "structure": {"cell": {"a": 12.501, "b": 6.362, "c": 8.383, "beta": 128.75}, "sites": [["Ba", "4i", 0.2515, 0, 0.8068], ["Au", "4i", 0.2526, 0, 0.3742], ["Au", "8j", 0.0311, 0.254, 0.29], ["In", "2a", 0, 0, 0], ["Ga", "2d", 0, 0.5, 0.5]], "relaxed_in": "r²SCAN", "starting_structure": "a calculated one from the Alexandria database"}, "ground_state": {"method": "r²SCAN", "program": "dft", "energy_above_hull_meV_per_atom": 67, "magnetic_order": "none"}, "notes_on_the_results": {"notes": ["The free electrons' plasma energy is 3.43 eV (3.7 along c, 3.6 along b and 2.8 perpendicular to the bc plane). The plasmon is given for light polarised in the direction in which the crystal conducts best. That polarisation's ε₁ first rises through zero at 4.13 eV, but with an ε₂ of 3.9 that is too damped to count as a plasmon. With such a loss a zero counts only if its width is under a fifth of its energy, and this one's width is 2.36 eV. That polarisation has no plasmon up to 20 eV.", "For light polarised in the direction in which the crystal conducts best, the ε₂ of the transitions between bands is already over 1 at 0.3 eV, the lowest energy that is looked at, so no onset is given.", "At 633 nm, depending on the polarisation, the reflectance runs from 62 to 66%, a contrast of 4 points.", "The absorption of a small sphere of it in water has no strong, clear peak between 0.5 and 5 eV, but rises to 84 μm² per μm³ by 5 eV. The sphere's plasmon needs ε₁ near −3.5 and a small ε₂.", "From 6.62 eV to 8 eV, the highest that is looked at, ε₁ is negative for one polarisation and positive for another, and that is the widest of several such stretches. But to count as hyperbolic it has to be larger in size than ε₂ in both, and no such range is 0.05 eV wide. Within that stretch it comes nearest at 7.00 eV, where ε is −0.57 + 2.4i along b and 0.14 + 3.0i at 15° from c."]}, "run_times": {"this_property": ["r²SCAN single point with independent-particle optics (10 atoms, 256 k-points, 128-point k-mesh for the optics, 164 bands, k·p interpolation between the k-points): 50 s on 16 vCPUs (AMD EPYC)."]}}